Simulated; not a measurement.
{"fragment": "Rh(EtCp)(chd)", "formula": "RhC13H17", "covered_by": "O*, 12 in the cell, or 7.6 a nm²", "abbreviations": {"EtCp": "ethylcyclopentadienyl, C7H9", "chd": "1,3-cyclohexadiene, C6H8"}, "face": "Rh(111)", "about": "Part of a network of reactions for the thermal atomic layer deposition of Rh on itself. The slab was cut from the crystal at rev-vdW-DF2's lattice (a = 3.811 Å), and is 6.6 Å thick, with its lowest 50% of atoms held. In rev-vdW-DF2's tests of this slab with Cl, CO and an adatom, a finer k-mesh than the energies' moved an energy of adsorption by up to 0.01 eV (0.6%), a wider cell (where the site was the same) by 0.04 eV (2.1%), and more held layers by 0.06 eV (3.0%), where the percentages are of those energies' mean size. The clean slab has no moment in rev-vdW-DF2, but r²SCAN+rVV10 has a magnetic state that is 3 meV an atom lower, which isn't used.", "method": "Plane-wave PAW DFT in our DFT code. rev-vdW-DF2 made the structures and vibrations, from starts that learned potentials proposed, and r²SCAN+rVV10, optB88-vdW and RPBE are single points on those structures. optB88-vdW is close kin to rev-vdW-DF2, so their agreement shows little. RPBE has no dispersion, so it binds large fragments too weakly, to the slab and to each other. A star marks what is adsorbed. Energies are electronic, with no zero-point energy unless they say so. PET-MAD ran with D3 dispersion. The slab is Rh100, with its lowest 50 atoms held, in a cell of 1.57 nm² by 27.5 Å, with a dipole correction. Its k-mesh is 2×2 shifted for structures and 3×3 for energies, which are extrapolated from a Gaussian smearing of 0.2 eV. Each energy had a search for lower electronic states. rev-vdW-DF2's also tested for a magnet, and the other methods have spin only where it found one. In a bond or a structure the slab's atoms are marked (s) and the layer's (l), and z is from the slab's highest atom under the layer alone. Atoms count as bonded within 1.22 times the sum of their covalent radii plus 0.1 Å, and hollows of different stacking aren't told apart. Wavenumbers are with the slab held still, so by the reduced mass the stretch of a bond to one of its atoms is too low, by up to about half where that atom is much the lighter. The layer is held still too, so the stretch of a heavy atom's bond to one of its light atoms can be several times too low. The layer's copies are spectators, and whatever the equation names is added to them. Every structure has that same count, which stay whole on the slab but are arranged anew, and its energy is taken against the layer alone, as its own search arranged it, which needn't be the lowest way. What is added can squeeze the spectators into the rest of a small cell, which can cost more than on a wide face at this coverage. Only a metal atom that is added, bare or in a complex, may bond to spectators, and not if one of its ligands is their like. Any other bond to one counts as another species, and so as another step. Whether such a layer would form, or last at a process's temperature, isn't tested here.", "the_layer_alone_in_rev-vdW-DF2": {"copies_by_their_bonds": {"O to 3 Rh": 12}}, "known_errors": ["Against 9 binding energies of H, O and small molecules on Ru, Rh and Ir, derived from measurements, the mean absolute error was 0.33 eV (29% of the mean size) in rev-vdW-DF2, 0.49 (43%) in r²SCAN+rVV10, 0.33 (29%) in optB88-vdW and 0.29 (25%) in RPBE. In rev-vdW-DF2, all of them were too strong. RPBE's error is mostly that of NH₃ and two alkanes, which it binds too weakly or not at all. In rev-vdW-DF2, 7 differences between them of over 0.2 eV (0.61 on average) were 25% off, and 100% had the right sign. So rev-vdW-DF2 missed our pass mark (0.2 eV and 25%, with differences under 50% off and 85% right in sign). Trends between faces are barely tested. No measured case had a halogen, a precursor or a large ligand, or was on Mo or a compound.", "In all 26 whole reactions that were checked against tabulated enthalpies (of metal halides, carbonyls and RuO₄), all four methods put the way from the gaseous precursor to the film too far uphill, by a mean 1.6 to 1.9 eV a molecule (47% to 57% of the mean size). Their spread doesn't show this error, and how it's shared among the steps is unknown.", "That check is of clean faces. Among spectators only two values were checked, water's binding among O on Ru and CO's barrier to burning among O on Rh (with 0.44 of a layer, against the measured 0.5), and the mean absolute error was 0.18 eV (20% of the mean size) in rev-vdW-DF2, 0.33 (37%) in r²SCAN+rVV10, 0.18 (21%) in optB88-vdW and 0.27 (30%) in RPBE. These are too few for a pass.", "A lower arrangement may exist. A fragment that is no step's reactant has seldom had such a start.", "Of 161 random states and tops on covered faces, a search twice as long from another seed found one lower by over 0.1 eV for 29 (18%), by 1.12 eV at most, and only a higher one for 25. It found one for 1 of the 2 that had none.", "In 14 random cases with no spin in the narrower cells, VASP's r²SCAN+rVV10 gave the saddles' heights over their two ends within 0.008 eV of this program's on average (1.0% of their mean size), and 0.04 eV at worst."], "search": "The learned potential PET-MAD relaxed 56 starts, and then 32 changes to the lowest. The starts brought the free molecule down onto the layer or into a hole in it, or took its poses from the clean face, so a lower form may lie behind a barrier. Another learned potential relaxed the lowest again. DFT relaxed 6 of the proposed structures.", "reaction": "Rh(EtCp)(chd)(g) → Rh(EtCp)(chd)*", "its_energy_eV": {"covered": {"rev-vdW-DF2": -1.24, "r²SCAN+rVV10": -1.42, "optB88-vdW": -1.52, "RPBE": -0.02, "range": "1.50 eV, 143% of their mean size (0.28 eV without RPBE)", "signs": "too near zero to tell"}, "clean": {"rev-vdW-DF2": -1.5, "r²SCAN+rVV10": -1.91, "optB88-vdW": -1.52, "RPBE": 0.54}}, "rise_from_the_clean_face_eV": {"rev-vdW-DF2": 0.26, "r²SCAN+rVV10": 0.5, "optB88-vdW": 0.0, "RPBE": -0.57, "range": "1.07 eV, 322% of their mean size (0.50 eV without RPBE)", "signs": "differ, but only by RPBE's"}, "in_rev-vdW-DF2": {"bonded": "no bond to the slab", "bonded_on_the_clean_face": "C to 1 Rh (×4)", "bonds_to_the_slab_Å": "none, and the nearest contact is 2.73 Å", "own_bonds_Å": {"C2–C6": 1.53, "Rh1–C9": 2.27, "C6–C9": 1.5, "Rh1–C10": 2.21, "C9–C10": 1.44, "Rh1–C12": 2.22, "C10–C12": 1.43, "Rh1–C14": 2.2, "C12–C14": 1.43, "Rh1–C16": 2.24, "C9–C16": 1.44, "C14–C16": 1.43, "Rh1–C18": 2.13, "Rh1–C20": 2.14, "C18–C20": 1.43, "Rh1–C22": 2.19, "C20–C22": 1.42, "C22–C24": 1.51, "C24–C27": 1.55, "Rh1–C30": 2.2, "C18–C30": 1.42, "C27–C30": 1.51}, "bader_charge_e": 0.59, "bader_charges_e": {"Rh1": 0.5, "C2": 0.03, "C6": 0.06, "C9": -0.05, "C10": -0.1, "C12": -0.09, "C14": -0.09, "C16": -0.09, "C18": -0.07, "C20": -0.07, "C22": -0.09, "C24": 0.06, "C27": 0.05, "C30": -0.08}, "work_function_eV": {"the_layer_alone": 6.38, "with_it": 4.66}, "moment_of_the_cell_μB": 0.44, "wavenumbers_cm-1": "28 33 43 48 49 65 67 83 88 103 125 143 207 229 250 316 329 338 354 362 423 435 514 548 562 576 588 628 759 770 787 799 812 818 829 841 858 881 886 892 910 920 969 972 995 996 1014 1036 1043 1045 1052 1060 1114 1131 1160 1195 1216 1222 1244 1250 1298 1302 1321 1334 1352 1366 1385 1394 1399 1414 1419 1441 1445 1452 1455 1460 2887 2893 2906 2909 2946 2962 2981 3006 3022 3044 3056 3071 3099 3124 3136 3146 3154", "to_the_nearest_spectators_Å": ["H17–O(l) 2.29", "H21–O(l) 2.48", "H4–O(l) 2.54"], "structure_Å": "Rh1 0.00 0.00 4.84; C2 3.76 -0.55 3.91; H3 3.34 0.46 3.84; H4 4.60 -0.62 3.21; H5 4.16 -0.69 4.92; C6 2.71 -1.61 3.57; H7 3.18 -2.61 3.57; H8 2.35 -1.47 2.53; C9 1.52 -1.65 4.47; C10 1.46 -1.30 5.87; H11 2.29 -0.91 6.45; C12 0.16 -1.60 6.37; H13 -0.18 -1.47 7.39; C14 -0.63 -2.06 5.26; H15 -1.68 -2.36 5.30; C16 0.21 -2.11 4.11; H17 -0.10 -2.43 3.11; C18 -0.63 1.31 3.29; H19 -0.59 0.94 2.26; C20 0.53 1.86 3.91; H21 1.47 1.94 3.36; C22 0.43 2.09 5.31; H23 1.35 2.32 5.85; C24 -0.85 2.61 5.93; H25 -0.87 2.35 7.00; H26 -0.84 3.71 5.88; C27 -2.11 2.06 5.22; H28 -2.78 1.57 5.94; H29 -2.70 2.88 4.76; C30 -1.76 1.09 4.11; H31 -2.58 0.51 3.68; O(l) -0.54 -3.51 1.14; O(l) 2.09 0.99 1.15; O(l) 6.02 -1.18 1.17"}, "notes": ["Rh(EtCp)(chd)* is bound differently on the clean face (C to 1 Rh (×4)), so the two faces' values are of unlike states."], "doubts": ["Some of these results are doubtful; see the notes after them."], "notes_on_the_results": {"doubts": ["Rh(EtCp)(chd)* has a moment, but r²SCAN+rVV10 would make the whole slab a magnet. So that method ran without spin, and its energy includes rev-vdW-DF2's change with spin, of -0.01 eV.", "Rh(EtCp)(chd)* has no bond to the surface, but a Bader charge of +0.59 e in rev-vdW-DF2. The energy of such a transfer of charge depends on the cell's area, and these functionals tend to overstate it."]}, "run_times": ["a search for a fragment's layers with the learned potential PET-MAD (133 atoms): 1,316 s on 16 vCPUs (AMD EPYC).", "anneals by molecular dynamics, and relaxations with a learned potential, and not DFT (112 atoms): 91 s on one shared H100.", "relaxations with a learned potential, and not DFT, 2 runs (112 to 143 atoms): 1 to 2 s each on one shared H100.", "rev-vdW-DF2 relaxation of a slab in our DFT code, 11 runs (112 to 143 atoms): 83 to 2,383 s each on 16 vCPUs (AMD EPYC, Intel Xeon).", "rev-vdW-DF2 single point on a slab in our DFT code, with a search for lower electronic states, 7 runs (112 to 143 atoms): 60 to 1,595 s each on 16 vCPUs (AMD EPYC, Intel Xeon).", "a search for a fragment's poses with the learned potential PET-MAD (131 atoms): 1,600 s on 16 vCPUs (AMD EPYC).", "a search for a fragment's poses among spectators with the learned potential PET-MAD (143 atoms): 718 s on 16 vCPUs (Intel Xeon).", "r²SCAN+rVV10 single point on a slab in our DFT code, with a search for lower electronic states, 3 runs (112 to 143 atoms): 408 to 613 s each on 16 vCPUs (AMD EPYC, Intel Xeon).", "optB88-vdW single point on a slab in our DFT code, with a search for lower electronic states, 2 runs (112 atoms): 104 to 385 s each on 16 vCPUs (AMD EPYC, Intel Xeon).", "RPBE single point on a slab in our DFT code, with a search for lower electronic states, 2 runs (112 atoms): 89 to 100 s each on 16 vCPUs (AMD EPYC).", "rev-vdW-DF2 single point on a slab in our DFT code, with a search for lower electronic states (143 atoms): 843 s on 32 vCPUs (AMD EPYC).", "rev-vdW-DF2 force constants of an adsorbate by finite differences in our DFT code, 6 runs (143 atoms): 2,660 to 8,803 s each on 16 vCPUs (AMD EPYC, Intel Xeon).", "optB88-vdW single point on a slab in our DFT code, with a search for lower electronic states (143 atoms): 1,915 s on 32 vCPUs (Intel Xeon).", "RPBE single point on a slab in our DFT code, with a search for lower electronic states (143 atoms): 763 s on 32 vCPUs (AMD EPYC)."]}